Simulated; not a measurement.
{"formula": "V3Fe3Al2", "space_group": "R3m", "property": "magnetic moments under pressure", "method": {"name": "r²SCAN, from cells of slightly less and more volume with the shape and atoms relaxed, at 0 K", "program": "dft", "known_error": "In our tests of r²SCAN on three strongly magnetic metals, the net moment's fall with pressure was within 12% of the measured one in two of them, but three times too small in YFe₂, and in 29 crystals whose d ln m/d ln V was 1 or more, another meta-GGA found no magnetic order in half, and typically differed by a factor of two in the rest."}, "notes": ["The remaining notes are on the crystal's structure and ground state.", "r²SCAN puts the magnetic metals Cr, Fe and Co too low in energy beside many of their compounds, so one that has been made can seem unstable, most of all where that element is among its competing phases.", "r²SCAN can give a metal moments that are too large, or that the real one lacks, and can choose the wrong order.", "r²SCAN's large moments on V made several metals' volumes over 5% too large in our tests."], "structure": {"cell": {"a": 4.079, "c": 20.116}, "sites": [["V", "3a", 0, 0, 0], ["V", "3a", 0, 0, 0.1275], ["V", "3a", 0, 0, 0.5048], ["Fe", "3a", 0, 0, 0.3764], ["Fe", "3a", 0, 0, 0.6265], ["Fe", "3a", 0, 0, 0.8769], ["Al", "3a", 0, 0, 0.2552], ["Al", "3a", 0, 0, 0.7474]], "relaxed_in": "r²SCAN", "starting_structure": "a calculated one from the Alexandria database"}, "values": {"log_moment_slope_with_log_volume": 4.41, "hydrostatic_bulk_modulus_GPa": 180}, "ground_state": {"method": "r²SCAN", "program": "dft", "energy_above_hull_meV_per_atom": 54, "magnetic_order": "ferrimagnetic"}, "notes_on_the_results": {"notes": ["With 2% less and more volume (steps of 0.02 in ln V), and the shape and atoms relaxed, in the same magnetic order, the pressure changes by +3.93 and −3.28 GPa, which is a bulk modulus of 180 GPa. Each 1% of volume changes a by 0.34% and c by 0.32%.", "The integral of the spin density's size, which is 0.66 μB per atom, changes by −6.99% when squeezed and by +10.64% when stretched, so d ln m/d ln V is 4.41. The net moment changes by −0.001 and 0.000 μB per formula unit."]}, "run_times": {"this_property": ["r²SCAN relaxation in a fixed cell, 5 runs (8 atoms, 864 k-points, spin-polarised): from 20 s (1 step) to 58 s (5 steps) on 16 vCPUs (Intel Xeon), summing to 3.4 min."]}}